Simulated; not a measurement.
{"formula": "Ca4Au3Ge", "space_group": "Pmm2", "property": "optical response and colour of a metal", "method": {"name": "r²SCAN", "program": "dft", "known_error": "In our tests on 21 metals, its reflectance near 633 nm missed the measured one by 4 percentage points in the median, but by 19 to 28 in copper, TiN and AuAl₂, and in an earlier test by 38 in VN."}, "notes": ["The spectrum is that of independent particles, without local fields or spin–orbit coupling. The free electrons' damping isn't calculated, but taken as 0.1 eV. The transitions between bands are smeared by 0.1 eV, and their lifetimes, which would smooth peaks and dips, are left out.", "A reflectance is a flat surface's at normal incidence, and the colour is that of its mirror reflection in daylight. They and ε are means over polarisations. The film is free-standing and has that mean ε, and the sunlight is AM1.5G. The sphere is far smaller than the wavelength, and a value for a range is a mean over photon energy. The dip is the lowest clear local minimum from 390 to 750 nm, and its place is only rough.", "r²SCAN puts the filled d bands of Au too high, so any transitions from them begin too low, in a true metal by some tenths of an eV.", "The lowest plasmon is taken as the first energy at which ε₁ rises through zero with an ε₂ under 2, or under 5 if that zero is sharp. The strongest peak of energy loss can lie far higher. Over 8 eV ε₁ often grazes zero, so the plasmon can be many eV wide, and another zero could have counted. Its energy hasn't been tested against measurement."], "values": {"unscreened_plasma_energy_of_free_electrons_eV": 3.54, "least_unscreened_plasma_energy_over_polarisations_eV": 2.42, "polarisation_of_plasmon_and_onset": "along a", "lowest_plasmon_eV": 11.53, "interband_onset_eV": null, "reflectance_percent": {"450 nm": 38, "550 nm": 47, "633 nm": 54, "650 nm": 55}, "permittivity_at_633_nm": {"ε1": -3.2, "ε2": 11}, "dip_in_reflectance": {"wavelength_nm": 450, "reflectance_percent": 38}, "interband_ε2": {"0.5 eV": 48, "0.75 eV": 38, "1 eV": 30, "1.25 eV": 20, "1.5 eV": 13, "2 eV": 11, "3 eV": 7.9, "5 eV": 5.5}, "plasmonic_quality_−ε1/ε2_at_633_nm": 0.28, "colour_CIELAB": {"L*": 75, "a*": 2, "b*": 9, "C*": 9}, "sunlight_absorbed_by_an_opaque_piece_percent": 43, "daylight_through_a_10_nm_film_percent": 42, "width_of_hyperbolic_range_eV": 0.0, "absorption_of_a_small_sphere_in_water_um2_per_um3": {"400 to 700 nm": 29, "700 to 1350 nm": 7.5}, "mean_interband_ε2_from_800_to_2500_nm": 28}, "structure": {"cell": {"a": 3.957, "b": 4.562, "c": 11.105}, "sites": [["Ca", "1a", 0, 0, 0], ["Ca", "1b", 0, 0.5, 0.2764], ["Ca", "1c", 0.5, 0, 0.4923], ["Ca", "1d", 0.5, 0.5, 0.7804], ["Au", "1a", 0, 0, 0.7163], ["Au", "1b", 0, 0.5, 0.5591], ["Au", "1c", 0.5, 0, 0.2144], ["Ge", "1d", 0.5, 0.5, 0.0578]], "relaxed_in": "r²SCAN", "starting_structure": "a calculated one from the Alexandria database"}, "ground_state": {"method": "r²SCAN", "program": "dft", "energy_above_hull_meV_per_atom": 41, "magnetic_order": "none"}, "notes_on_the_results": {"notes": ["The free electrons' plasma energy is 3.54 eV (4.5 along a, 3.4 along b and 2.4 along c). The plasmon is given for light polarised along a, where the crystal conducts best. That polarisation's ε₁ first rises through zero at 2.75 eV, but with an ε₂ of 4.8 that is too damped to count as a plasmon. With such a loss a zero counts only if its width is under a fifth of its energy, and this one's width is 1.04 eV. The lowest zero that is sharp, or has little loss, is the plasmon at 11.53 eV. By axis, the lowest plasmons are: none under 8 eV (a zero at 2.75 eV is too damped) along a, none under 8 eV (a zero at 2.11 eV is too damped) along b and 4.10 eV (a zero at 0.28 eV is too damped) along c.", "Up to 8 eV, the mean ε₂ of the transitions between bands has a local peak of 5.5 at 5.0 eV. For light polarised along a, the ε₂ of the transitions between bands is already over 1 at 0.3 eV, the lowest energy that is looked at, so no onset is given. A clear window, in which it stays under 1 just above the plasmon, is looked for only where the plasmon lies under 5 eV.", "At 633 nm, by axis, ε is −5.3 + 5.9i along a, −2.2 + 9.6i along b and −2.1 + 18i along c. Depending on the polarisation, it reflects 59% along a, 47% along b and 55% along c, a contrast of 12 points.", "Between 0.5 and 5 eV, a small sphere of it in water absorbs with its most prominent peak at 3.92 eV, where its cross-section for each volume is 68 μm² per μm³ and ε is −1.9 + 3.9i for the polarisation that absorbs most. The sphere's plasmon needs ε₁ near −3.5 and a small ε₂.", "From 3.63 eV to 6.34 eV, ε₁ is negative for one polarisation and positive for another, and that is the widest of several such stretches. But to count as hyperbolic it has to be larger in size than ε₂ in both, and no such range is 0.05 eV wide. Within that stretch it comes nearest at 3.96 eV, where ε is 1.4 + 3.2i along a, −1.9 + 5.6i along b and −1.6 + 3.5i along c."]}, "run_times": {"this_property": ["r²SCAN single point with independent-particle optics (8 atoms, 294 k-points, 147-point k-mesh for the optics, 134 bands, k·p interpolation between the k-points): 84 s on 4 vCPUs (AMD EPYC)."]}}